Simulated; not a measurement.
{"formula": "K2CuHgF6", "space_group": "I4/m", "property": "electric field gradients and quadrupole couplings", "method": {"name": "r²SCAN+U (U = 3 eV on Cu)", "program": "dft", "known_error": "These runs use the DFT code's usual PAW data, as the ground state did."}, "notes": ["The gradients are for atoms at rest. Vzz is the tensor's principal value of largest size. A coupling is the size of eQVzz/h, for the isotope's tabulated quadrupole moment Q (Stone, IAEA, INDC(NDS)-0833, 2021). A site's number counts its element's sites in the structure's order.", "Spin–orbit coupling is left out, which can move the gradients at and beside Hg. In our tests it moved some heavy elements' by next to nothing, and Bi's in Bi₂Se₃ by over half.", "We haven't compared a gradient at Hg with measurement, so the known error doesn't cover it.", "The gradients are those of the magnetic state, whose order, uneven filling of the orbitals or slight distortion can give a site a gradient or an asymmetry that the structure's symmetry forbids. Where it makes a site's atoms differ, the largest is given. An NQR line leaves out the hyperfine field of that order, which would split it.", "The remaining notes are on the crystal's structure and ground state.", "In our tests on five chlorides and bromides, the gap in r²SCAN with a U was up to 1.5 eV too narrow. We have tested no fluoride, whose gap may be several eV too narrow.", "r²SCAN+U can choose the wrong magnetic order, or give one to a crystal that really has none."], "caution": "The crystal's structure or ground state is in some doubt; see the notes after the results.", "values": {"sites": {"K": {"Vzz_1e21_V_per_m2": -1.71, "asymmetry": 0.0, "isotope": "39K", "quadrupole_coupling_size_MHz": 2.49, "highest_NQR_line_MHz": 1.24}, "Cu": {"Vzz_1e21_V_per_m2": -21.6, "asymmetry": 0.0, "isotope": "63Cu", "quadrupole_coupling_size_MHz": 115, "highest_NQR_line_MHz": 57.5}, "Hg": {"Vzz_1e21_V_per_m2": -21.4, "asymmetry": 0.0, "Vzz_axis": "along c (towards a neighbouring F)", "isotope": "201Hg", "quadrupole_coupling_size_MHz": 200, "highest_NQR_line_MHz": 100.0}, "F1": {"Vzz_1e21_V_per_m2": 11.4, "asymmetry": 0.0}, "F2": {"Vzz_1e21_V_per_m2": 10.6, "asymmetry": 0.04}}}, "structure": {"cell": {"a": 5.868, "c": 8.908}, "sites": [["K", "4d", 0, 0.5, 0.25], ["Cu", "2a", 0, 0, 0], ["Hg", "2b", 0, 0, 0.5], ["F", "4e", 0, 0, 0.2577], ["F", "8h", 0.1579, 0.2851, 0]], "relaxed_in": "r²SCAN+U (U = 3 eV on Cu)", "starting_structure": "a calculated one from the Open Quantum Materials Database"}, "ground_state": {"method": "r²SCAN+U", "program": "dft", "energy_above_hull_meV_per_atom": 13, "magnetic_order": "antiferromagnetic"}, "notes_on_the_results": {"notes": ["The remaining notes are on the crystal's structure and ground state.", "The electrons with a U may settle in several states, and this is the lowest that a search found in this cell."]}, "run_times": {"this_property": ["r²SCAN+U single point with electric field gradients (20 atoms, 216 k-points, spin-polarised): 51 s on 16 vCPUs (Intel Xeon)."]}}